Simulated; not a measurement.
{"formula": "Na3Li3Fe2F12", "space_group": "Ia-3d", "property": "a calculation that gave no result", "of": {"calculation": "magnetocrystalline anisotropy", "settings": {"functional": "r2SCAN", "self-consistent": false}}, "method": {"name": "magnetocrystalline anisotropy, for the crystal as relaxed in r²SCAN+U (U = 2.5 eV on Fe)", "program": "dft"}, "notes": ["The remaining notes are on the crystal's structure and ground state.", "In our tests on five chlorides and bromides, the gap in r²SCAN with a U was up to 1.5 eV too narrow. We have tested no fluoride, whose gap may be several eV too narrow.", "r²SCAN+U can choose the wrong magnetic order, or give one to a crystal that really has none."], "caution": "The crystal's structure or ground state is in some doubt; see the notes after the results.", "structure": {"cell": {"a": 12.309}, "sites": [["Na", "24c", 0.125, 0, 0.25], ["Li", "24d", 0.375, 0, 0.25], ["Fe", "16a", 0, 0, 0], ["F", "96h", 0.0303, 0.0505, 0.6464]], "relaxed_in": "r²SCAN+U (U = 2.5 eV on Fe)", "starting_structure": "a measured one from the Crystallography Open Database"}, "ground_state": {"method": "r²SCAN+U", "program": "dft", "energy_above_hull_meV_per_atom": 0, "magnetic_order": "antiferromagnetic", "kind_of_order_is_decided_in_this_method": false}, "notes_on_the_results": {"notes": ["The anisotropy is not settled, since the spins' response to spin–orbit coupling comes out unstable. An unstable response may be the method's fault, or the calculated collinear order may be no minimum.", "The remaining notes are on the crystal's structure and ground state.", "The magnetic order is undecided, since the lowest states are too close to rank with confidence.", "The gap depends on the order: in r²SCAN+U and on the same k-points, another state, with a net moment of 2.5 μB per formula unit, has a gap that is 0.09 eV narrower."]}, "run_times": {"this_calculation": ["r²SCAN single point with force-theorem magnetic anisotropy, stopped by an error, 3 runs (80 atoms, 3×3×3 k-mesh, spin-polarised): 2.4 to 5.2 min each on 16 vCPUs (AMD EPYC), summing to 10 min."]}}